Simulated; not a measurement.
{"step": "Mo(C2H5)I3* → Mo(C2H4)I3* + H*", "face": "Mo(110)", "about": "Part of a network of reactions for the thermal atomic layer deposition of Mo on itself. The slab was cut from the crystal at rev-vdW-DF2's lattice (a = 3.149 Å), and is 6.7 Å thick, with its lowest 50% of atoms held. In rev-vdW-DF2's tests of this slab with Cl, CO and an adatom, a finer k-mesh than the energies' moved an energy of adsorption by up to 0.03 eV (1.5%), a wider cell (where the site was the same) by 0.02 eV (0.8%), and more held layers by 0.02 eV (0.9%), where the percentages are of those energies' mean size. ", "method": "Plane-wave PAW DFT in our DFT code. rev-vdW-DF2 made the structures and vibrations, from starts that learned potentials proposed, and r²SCAN+rVV10, optB88-vdW and RPBE are single points on those structures. optB88-vdW is close kin to rev-vdW-DF2, so their agreement shows little, and RPBE has no dispersion, so it binds large fragments too weakly. A star marks what is adsorbed. Each fragment is alone in its cell on a clean face, where a film that grows is crowded and rough. Energies are electronic, with no zero-point energy unless they say so. The slab is Mo64, with its lowest 32 atoms held, in a cell of 1.12 nm² by 25 Å, with a dipole correction. Its k-mesh is 2×2 shifted for structures and 3×3 for energies, which are extrapolated from a Gaussian smearing of 0.2 eV. Each energy had a search for lower electronic states. rev-vdW-DF2's also tested for a magnet, and the other methods have spin only where it found one. Wavenumbers are with the slab held still, so by the reduced mass the stretch of a bond to one of its atoms is too low, by up to about half where that atom is much the lighter. Reactants and products are each at their lowest found, and apart, from runs that aren't among those timed here. Atoms count as bonded within 1.22 times the sum of their covalent radii plus 0.1 Å, and hollows of different stacking aren't told apart.", "search": "The learned potential PET-MAD began 18 scans and 40 guesses with the bonds half made, and refined the lowest, which it also tried at 24 other places. Another learned potential climbed from 32 copies of the lowest tops. DFT tried 2 of the lowest paths, and a lower one may exist. Moves between sites and conformers are taken to be faster than the step. One calculator jumped between all these structures, which is the likely cause of any warning on its trajectory's energy.", "known_errors": ["Against 15 barriers of small molecules on Ru, Rh, Ir and NiAl, derived from measurements (three are those of functionals that match molecular beams, one of them RPBE), the mean absolute error was 0.41 eV (46% of the mean size) in rev-vdW-DF2, 0.50 (55%) in r²SCAN+rVV10, 0.35 (39%) in optB88-vdW and 0.16 (18%) in RPBE. On average rev-vdW-DF2 put the 7 from the gas 0.56 eV (77%) too low, the 5 splittings on the surface 0.29 eV (31%) too low and the 3 recombinations 0.28 eV (22%) too high. In rev-vdW-DF2, 29 differences between them of over 0.2 eV (0.87 on average) were 58% off, and 86% had the right sign. So rev-vdW-DF2 missed our pass mark (0.2 eV and 25%, with differences under 50% off and 85% right in sign). RPBE met it. Trends between faces are barely tested. No measured case had a halogen, a precursor or a large ligand, or was on Mo or a silicide.", "In all 26 whole reactions that were checked against tabulated enthalpies (of metal halides, carbonyls and RuO₄), all four methods put the way from the gaseous precursor to the film too far uphill, by a mean 1.6 to 1.9 eV a molecule (47% to 57% of the mean size). Their spread doesn't show this error, and how it's shared among the steps is unknown.", "A random 162 steps were searched again on PET-MAD alone, about three times as hard and from another seed. In rev-vdW-DF2 its top was over 0.1 eV lower (about 14% of a typical barrier) in 24, and that much higher in 11. Only 10 of the lower ones were converged saddles that lead to the products, and those were at most 0.5 eV lower.", "As a test of the program alone, VASP made r²SCAN+rVV10 single points on the same structures for 1099 steps of smaller fragments without spin. Its barriers differed from our DFT code's by a mean 0.004 eV (0.6% of their mean size), and by at most 0.03."], "outcome": "The top is a saddle that was converged on DFT's forces, with a negative curvature along its mode. DFT relaxations from its two sides gave the structures before and after it. Those could stop at 0.05 eV/Å, so either may be a shelf and no true minimum.", "top_above_the_reactants_eV": {"rev-vdW-DF2": 0.67, "r²SCAN+rVV10": 0.69, "optB88-vdW": 0.8, "RPBE": 1.0, "range": "0.33 eV, 42% of their mean size (0.13 eV without RPBE)"}, "reaction_energy_eV": {"rev-vdW-DF2": -0.72, "r²SCAN+rVV10": -0.79, "optB88-vdW": -0.6, "RPBE": -0.38, "range": "0.41 eV, 66% of their mean size (0.19 eV without RPBE)", "signs": "agree"}, "rates": {"about": "By transition-state theory, at kT/h over the highest in free energy of the top and the two sides, with no tunnelling, diffusion or count of equivalent paths. Where two fragments meet, a constant is per site, and is to be multiplied by both coverages. The adsorbate's atoms vibrate harmonically on a rigid slab, with imaginary modes and those under 50 cm⁻¹ raised to that, which understates the entropy of what is loosely bound.", "°C": [200, 300, 400], "forward": {"rev-vdW-DF2_zero_point_change_to_the_top_eV": -0.21, "rev-vdW-DF2_prefactor_over_the_top_at_300_°C_per_s": "1.7e+12", "log10_rate_constant_per_s": {"rev-vdW-DF2": [7.3, 8.2, 8.8], "r²SCAN+rVV10": [7.1, 8.0, 8.7], "optB88-vdW": [5.9, 7.0, 7.8], "RPBE": [3.7, 5.2, 6.3], "range": [3.6, 3.0, 2.5], "range_without_RPBE": [1.4, 1.2, 1.0]}}, "backward": {"rev-vdW-DF2_zero_point_change_to_the_top_eV": -0.03, "rev-vdW-DF2_prefactor_over_the_top_at_300_°C_per_s": "1.6e+13", "log10_rate_constant_per_s": {"rev-vdW-DF2": [-1.2, 1.4, 3.2], "r²SCAN+rVV10": [-2.3, 0.5, 2.4], "optB88-vdW": [-1.4, 1.2, 3.0], "RPBE": [-1.3, 1.3, 3.1], "range": [1.1, 0.9, 0.8], "range_without_RPBE": [1.1, 0.9, 0.8]}}}, "in_rev-vdW-DF2": {"apart": {"Mo(C2H5)I3*": "Mo to 4 Mo; I to 3 Mo (×3)", "Mo(C2H4)I3*": "Mo to 3 Mo; C to 1 Mo; C to 3 Mo; H to 1 Mo (×2); I to 3 Mo (×3)", "H*": "H to 3 Mo"}, "along_the_path": {"before": {"eV_against_the_top_on_the_structures_mesh": -0.47, "parting_C5–H6_Å": 1.1, "bonded": "Mo to 3 Mo; C to 2 Mo; H to 1 Mo; I to 2 Mo; I to 3 Mo (×2)"}, "top": {"eV_against_the_top_on_the_structures_mesh": 0.0, "parting_C5–H6_Å": 1.4, "bonded": "Mo to 3 Mo; C to 2 Mo (×2); H to 1 Mo; H to 2 Mo; I to 2 Mo; I to 3 Mo (×2)"}, "after": {"eV_against_the_top_on_the_structures_mesh": -0.34, "parting_C5–H6_Å": 2.07, "bonded": "Mo to 4 Mo; C to 2 Mo; H to 1 Mo; C to 1 Mo; H to 3 Mo; I to 2 Mo; I to 3 Mo (×2)"}}, "at_the_top": {"bonds_to_the_slab_Å": {"Mo1–Mo(s)": [2.44, 2.51, 2.86], "C2–Mo(s)": [2.26, 2.53], "H3–Mo(s)": [2.12], "C5–Mo(s)": [2.4, 2.67], "H6–Mo(s)": [1.95, 2.12], "I9–Mo(s)": [2.87, 2.95], "I10–Mo(s)": [2.82, 2.93, 2.95], "I11–Mo(s)": [2.86, 2.89, 3.01]}, "own_bonds_Å": {"Mo1–C2": 2.39, "C2–H3": 1.14, "Mo1–H4": 2.03, "C2–H4": 1.15, "C2–C5": 1.48, "C5–H6": 1.4, "Mo1–I9": 2.9, "Mo1–I10": 3.08, "Mo1–I11": 3.03}, "bader_charge_e": -1.57, "bader_charges_e": {"Mo1": 0.38, "C2": -0.41, "C5": -0.18, "I9": -0.43, "I10": -0.4, "I11": -0.4}, "work_function_eV": {"clean": 4.84, "with_it": 3.87}, "d_band_centre_of_the_bonded_atoms_when_clean_eV": -0.21, "largest_move_of_a_slab_atom_Å": 0.28, "wavenumbers_cm-1": "697i 48 54 58 64 76 79 94 105 110 123 143 179 181 224 263 341 438 618 737 882 1020 1028 1068 1099 1185 1342 1367 1374 2428 2484 2739 3002", "structure_Å": "Mo1 0.00 0.00 1.97; C2 2.38 -0.06 2.12; H3 2.97 -1.03 2.13; H4 1.71 -0.20 3.04; C5 3.29 1.11 2.28; H6 3.33 2.12 1.31; H7 3.06 1.82 3.08; H8 4.37 0.82 2.32; I9 -2.82 -0.04 2.62; I10 -0.14 -3.05 2.40; I11 -0.29 2.98 2.41; Mo(s) -0.75 1.30 -0.04; Mo(s) 0.14 -1.41 -0.02; Mo(s) 1.98 1.16 0.27; Mo(s) 2.95 -1.37 0.03; Mo(s) 4.75 1.21 0.04; Mo(s) -3.52 1.26 0.07; Mo(s) -2.58 -1.31 0.06; Mo(s) 1.16 -3.97 0.06; Mo(s) -1.68 -3.88 0.02; Mo(s) -1.70 3.85 0.08; Mo(s) 1.11 3.80 0.02"}}, "run_times": ["a search for a fragment's poses with the learned potential PET-MAD (75 atoms): 570 s on 16 vCPUs (Intel Xeon).", "a search for a step's saddles with the learned potential PET-MAD (75 atoms): 1,098 s on 16 vCPUs (AMD EPYC).", "rev-vdW-DF2 search for a saddle and its ends in our DFT code, with the learned potential PET-MAD choosing the steps, 2 runs (75 atoms): 374 to 1,602 s each on 16 vCPUs (AMD EPYC, Intel Xeon).", "rev-vdW-DF2 relaxation of a slab in our DFT code (64 atoms): 29 s on 16 vCPUs (AMD EPYC).", "rev-vdW-DF2 single point on a slab in our DFT code, with a search for lower electronic states, 3 runs (64 to 75 atoms): 20 to 326 s each on 16 vCPUs (AMD EPYC).", "r²SCAN+rVV10 single point on a slab in our DFT code, with a search for lower electronic states, 2 runs (64 to 75 atoms): 166 to 177 s each on 16 vCPUs (AMD EPYC).", "optB88-vdW single point on a slab in our DFT code, with a search for lower electronic states, 2 runs (64 to 75 atoms): 41 to 54 s each on 16 vCPUs (AMD EPYC).", "RPBE single point on a slab in our DFT code, with a search for lower electronic states, 2 runs (64 to 75 atoms): 45 to 65 s each on 16 vCPUs (AMD EPYC).", "searches for saddles and their ends with a learned potential, and not DFT (75 atoms): 19 s on one shared H100.", "rev-vdW-DF2 force constants of an adsorbate by finite differences in our DFT code, 2 runs (75 atoms): 561 to 572 s each on 16 vCPUs (AMD EPYC, Intel Xeon)."]}